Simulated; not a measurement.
{"formula": "La2MgCu4Si3", "space_group": "P-4m2", "property": "band gap", "method": {"name": "HSE06, without phonons or spin–orbit coupling", "program": "our DFT code", "known_error": "In our tests HSE06 closed several narrow gaps, of up to 0.3 eV, and an optical one of 0.75 eV. A zero can also be false where the real crystal has a lower symmetry."}, "values": {"band_gap_eV": 0.0}, "structure": {"cell": {"a": 4.181, "c": 10.187}, "sites": [["La", "2g", 0, 0.5, 0.2661], ["Mg", "1a", 0, 0, 0], ["Cu", "1c", 0.5, 0.5, 0.5], ["Cu", "1d", 0, 0, 0.5], ["Cu", "2g", 0, 0.5, 0.8594], ["Si", "1b", 0.5, 0.5, 0], ["Si", "2g", 0, 0.5, 0.6254]], "relaxed_in": "r²SCAN", "starting_structure": "a calculated one from the Alexandria database"}, "ground_state": {"method": "r²SCAN", "program": "our DFT code", "energy_above_hull_meV_per_atom": 42, "band_gap_eV": 0.0, "magnetic_order": "none"}, "repeats": [{"of": "relaxation and ground state", "report": ["VASP relaxed La₂MgCu₄Si₃ again in r²SCAN, from our DFT code's structure but with its own starting spins, with VASP's own PAW files and energies of the elements. Our DFT code's values are in brackets.", "It has space group P-4m2, with a = 4.188 Å (4.181 Å), c = 10.137 Å (10.187 Å), and no atom shifted by more than 0.011 Å within the cell.", "Formation energy: −0.500 eV per atom (−0.498).", "Volume: 17.78 Å³ per atom (17.80).", "Gap in HSE06: 0.00 eV (0.00).", "Gap in r²SCAN: 0.00 eV (0.00)."], "run_times": {"this_calculation": ["The learned potential PET-OMat, finite-difference Hessian to precondition DFT's relaxation, 4 runs (10 atoms): 7 to 12 s each on 4 vCPUs (AMD EPYC), summing to 39 s.", "Our DFT code, HSE06 single point with band energies (10 atoms, 16 k-points, bands at 2 k-points): 12 s on 16 vCPUs (AMD EPYC)."]}}], "run_times": {"this_property": ["Our DFT code, HSE06 single point with band energies (10 atoms, 147 k-points, bands at 9 k-points): 50 s on 16 vCPUs (AMD EPYC)."]}}